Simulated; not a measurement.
{"formula": "YSnF7", "space_group": "P2_1", "property": "band gap under pressure", "method": {"name": "r²SCAN, from cells of slightly less and more volume with the shape and atoms relaxed, at 0 K", "program": "dft", "known_error": "In our tests of r²SCAN on nine mostly stiff crystals without moments, the gap's dE/d ln V was on average 1.0 eV from the measured one and its dE/dP 7 meV per GPa, though a soft crystal's error per GPa can be many times that."}, "notes": ["The slopes leave out spin–orbit coupling, which can change them.", "The remaining notes are on the crystal's structure and ground state.", "A real form can lie above another if it is made at high pressure or temperature. DFT can also misrank two forms, as r²SCAN puts rutile above anatase, and hcp Co above bcc.", "The gap of a halide in r²SCAN is typically 25 to 35% too narrow, by our tests."], "caution": "Some of these results are doubtful; see the notes after them.", "values": {"gap_slope_with_pressure_meV_per_GPa": null, "gap_slope_with_log_volume_eV": null, "least_direct_gap_slope_with_log_volume_eV": null, "hydrostatic_bulk_modulus_GPa": null}, "structure": {"cell": {"a": 5.962, "b": 5.681, "c": 8.134, "beta": 102.74}, "sites": [["Y", "2a", 0.1563, 0, 0.1884], ["Sn", "2a", 0.3123, -0.0084, 0.7258], ["F", "2a", 0.0553, 0.2149, 0.706], ["F", "2a", 0.0384, 0.2972, 0.0192], ["F", "2a", 0.1074, 0.7143, 0.708], ["F", "2a", 0.2666, 0.9982, 0.4797], ["F", "2a", 0.3691, 0.991, 0.973], ["F", "2a", 0.4546, 0.7439, 0.2591], ["F", "2a", 0.4339, 0.2673, 0.2674]], "relaxed_in": "r²SCAN", "starting_structure": "a measured one from the Crystallography Open Database"}, "ground_state": {"method": "r²SCAN", "program": "dft", "energy_above_hull_meV_per_atom": 8, "band_gap_eV": 6.06, "band_gap_with_spin_orbit_eV": 6.06, "magnetic_order": "none"}, "notes_on_the_results": {"notes": ["Under pressure the structure rearranges, with atoms moving by up to 0.20 Å, so the numbers that follow may be far off, and don't count as results. With 2% less and more volume (steps of 0.02 in ln V), and the shape and atoms relaxed, the pressure changes by +0.60 and −0.98 GPa, which is a bulk modulus of 39.4 GPa. Each 1% of volume changes a by 0.21%, b by 0.63% and c by 0.27%, and the angles too. The r²SCAN gap changes by +38 meV when squeezed and by −104 meV when stretched. Those make no single slope. The squeezed side alone gives a dE/d ln V of −1.90 eV and the stretched side −5.19, and neither counts as a result. The least direct gap changes by +41 meV when squeezed and by −104 meV when stretched. Those make no single slope. The squeezed side alone gives a dE/d ln V of −2.05 eV and the stretched side −5.19, and neither counts as a result.", "Its elastic constants didn't settle whether the structure is mechanically stable, and these results are for it with its symmetry kept.", "The remaining notes are on the crystal's structure and ground state.", "The crystal lies 8 meV per atom above another structure of this formula, one from the Materials Project in space group P2_1/c."]}, "run_times": {"this_property": ["r²SCAN relaxation in a fixed cell, 9 runs (18 atoms, 160 k-points): from 32 s (4 steps) to 52 s (6 steps) on 16 vCPUs (AMD EPYC), summing to 6.6 min.", "r²SCAN single point with band energies, 3 runs (18 atoms, 36 k-points): from 11 s to 13 s (both of those: bands at 59 k-points) on 16 vCPUs (AMD EPYC), summing to 36 s.", "Together these used 1.9 vCPU-hours."]}}